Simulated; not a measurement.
{"title": "Zn(CH₃)₂(g) → ZnCH₃* + CH₃*, at the two atoms of one dimer (bare Ga and bare As) on GaAs(001)-c(4×4)α", "sort": "dissociative adsorption", "process": "epitaxy on GaAs from the vapour, or its doping, pretreatment or contamination", "equation": "Zn(CH₃)₂(g) → ZnCH₃* + CH₃*", "surface": "GaAs(001)-c(4×4)α: blocks of three Ga–As dimers on a whole layer of As. It is clean. The site is the two atoms of one dimer (Ga and As), which are bare. That dimer is the middle one of its block. In the equation, * marks a group on the surface.", "molecules": ["dimethylzinc"], "series": [{"series": "dissociative adsorption, as the face changes (reaction: Zn(CH₃)₂(g) → ZnCH₃* + CH₃*; crystal: GaAs; cover of the other sites: none)", "what_changes": "the face", "here": "(001)-c(4×4)α, at the two atoms of one dimer (bare Ga and bare As)"}, {"series": "dissociative adsorption, as the reaction changes (crystal: GaAs; face: (001)-c(4×4)α; cover of the other sites: none; at the two atoms of one dimer (bare Ga and bare As))", "what_changes": "the reaction", "here": "Zn(CH₃)₂(g) → ZnCH₃* + CH₃*"}], "method": {"slab": "The slab has 8 atomic layers, and was built at the bulk's r²SCAN+rVV10 lattice constants. Its lowest two layers are held, as is the underside's ending of H on three dangling bonds in four. The top's reconstruction and cover were chosen, and weren't tested against others. For this record DFT relaxed all but the 28 held atoms of the slab's 74 (Ga₂₇As₃₅H₁₂), in a periodic cell of 11.30 by 11.30 Å at 90° (1.28 nm²) that is 27.5 Å high.", "dft": "Plane-wave PAW DFT in our DFT code, with a cutoff of 510 eV (around which the plane waves fade out), a 2×2 mesh of k-points shifted from Γ by 0.5 and 0.5 of a step, Gaussian smearing of 0.02 eV and a dipole correction. Each gas is one molecule in a box, at the same cutoff. Structures were converged on r²SCAN+rVV10's own forces, to 0.03 eV/Å unless a doubt says otherwise, by our optimiser, in which a learned potential only chooses the next point. Each energy is then a single point with a search for lower electronic states, magnetic ones included. The values in HSE06-D3(BJ), rev-vdW-DF2 and RPBE are such single points on r²SCAN+rVV10's structures, and not those methods' own minima or saddles. RPBE has no dispersion term, so can put a state that dispersion binds, as it does a large adsorbed molecule, far too high.", "search": "Paths were searched with the potential PET-MAD (PET-MAD-S 1.6, learned from r²SCAN without spin), with D3(BJ) added. From 2 choices of reacting atoms it relaxed 99 poses with the bonds half made, tried to climb from 19 of them to saddles, and drove the bonds from 10 other starts, and found 5 paths, repeats included. The choices were of these sorts: ZnCH₃ goes to the Ga atom and CH₃ to the As atom; ZnCH₃ goes to the As atom and CH₃ to the Ga atom. 2 of the lowest paths were then tried in DFT. The record gives one that runs downhill from the gas if there is one, and otherwise the lowest, preferring those without side reactions. Each saddle has a negative curvature in DFT, and was followed down on both sides. A lower path, or another reaction altogether, may exist. Any barrier between the gas and the path's start wasn't searched for in DFT.", "zero_point_terms": "They are harmonic, from the vibrations of 15 atoms at and around the reacting bonds, with all the others held. Each is for r²SCAN+rVV10's own states, and needn't suit a method whose value is between others.", "warnings": "The optimiser's points go through the program's interface for dynamics, which can warn of a trajectory's energy whenever the search jumps to an unrelated structure. A real change of electronic state at a given structure shows against its single point, and is then listed as a doubt."}, "known_errors": ["This sort of step missed our check against measurements. Against 3 measured activation energies of hydrides' and HCl's sticking on Si(001) and Ge(001), with zero-point terms added and the lowest of our mechanisms for each, r²SCAN+rVV10 was off by 0.33 eV on average (98% of their mean size), and too low in each. On the same structures the error was 0.26 eV (77%) in HSE06-D3(BJ), 0.21 eV (62%) in rev-vdW-DF2, 0.19 eV (57%) in RPBE. An apparent activation energy of sticking is only a rough measure of the saddle's energy from the gas.", "In 94 random steps of this kind, a second search with two to four times the tries found a path more than 0.1 eV lower, or one with no barrier, in 6, where barriers averaged 1.0 eV. Six slower ones hadn't ended, and neither search can find a mechanism that wasn't among its routes.", "On our structures, mostly of non-metals, VASP's single points repeated 133 of r²SCAN+rVV10's barriers to 0.008 eV on average (1% of their mean size), and 159 reaction energies to 0.012 eV (1%). A finer k-mesh moved such values by under 0.01 eV on average (under 1%), and by 0.17 eV at most.", "Energies are electronic ones, extrapolated to no smearing, with no zero-point, thermal or entropy terms and no spin–orbit coupling. They hold for this slab and coverage, and the slab's size wasn't varied for this case."], "doubts": ["Some of these results are doubtful; see the notes after them."], "reacting_bonds": {"site_and_mechanism": "ZnCH₃ goes to the Ga atom and CH₃ to the As atom", "bonds_to_form": ["Zn75–Ga4", "C76–As6"], "bonds_to_break": ["Zn75–C76"]}, "outcome": "Three saddles were found on the path.", "values": [{"quantity": "barrier"}, {"quantity": "saddle's energy from the gas"}, {"quantity": "reverse barrier"}, {"quantity": "largest rise"}, {"quantity": "adsorption energy", "definition": "The energy of the path's start less that of the reactants apart. It's negative where the gas binds, before it reacts. Only places near the reacting sites were searched.", "eV": {"r²SCAN+rVV10": -0.47, "HSE06-D3(BJ)": -0.62, "rev-vdW-DF2": -0.33, "RPBE": 0.38}, "agreement": "The slab's 3 methods with dispersion agree on the sign, and span 0.29 eV, or 62% of r²SCAN+rVV10's value. RPBE, without dispersion, has the opposite sign to r²SCAN+rVV10.", "zero_point_term_to_add_eV": {"r²SCAN+rVV10": 0.02}}, {"quantity": "reaction energy"}, {"quantity": "reaction energy to the lowest product found"}], "notes": ["Where two minima follow each other on the path, the saddle between them wasn't located. They can differ in conformation or in bonding."], "states": {"about": "All of these are r²SCAN+rVV10's, unless a key names another method. An atom's number is its place in the cell, and a bonded neighbour is any atom within about 1.3 times the sum of the covalent radii, which at a saddle can be a mere contact. Energies count from the surface before the step, with any arriving gas far away. An imaginary wavenumber is from DFT's curvature along a direction that the optimiser's model gave, so its size is a lower limit. Bader's charges are left out where their basins were doubtful, and on a slab with covalent bonds between like atoms, where their signs can mislead. Löwdin's are on another scale, and are too positive by the electrons that their orbitals miss, as their mean shows. A slab's gap and edges are those of the whole thin slab at its k-points, surface states and underside included, so they aren't the material's own. Those points omit Γ, so they can overstate even the slab's gap, and serve only to compare states. Where a molecule has no bound empty level, its LUMO is a state of its box. The dipole is the whole cell's, and is positive where its positive end is on top.", "in_order": [{"state": "the surface before the step", "is": "a minimum", "bonded_neighbours_Å": {"Ga4": "As10 2.40, As11 2.40, As6 2.47", "As6": "Ga4 2.47, As12 2.50, As14 2.51"}, "loewdin_charges_e": {"Ga4": 0.25, "As6": 0.02, "mean of all atoms": 0.03}, "gap_eV": {"r²SCAN+rVV10": 1.15, "HSE06-D3(BJ)": 1.59}, "band_edges_from_the_vacuum_eV": {"r²SCAN+rVV10": {"highest_filled": -4.95, "lowest_empty": -3.79}, "HSE06-D3(BJ)": {"highest_filled": -5.14, "lowest_empty": -3.54}}, "dipole_e_Å": -0.17}, {"state": "the arriving gas", "is": "a molecule of ZnC₂H₆", "lengths_Å": {"Zn75–C76": 1.91}, "bonded_neighbours_Å": {"Zn75": "C80 1.91, C76 1.91", "C76": "H79 1.09, H77 1.09, H78 1.09, Zn75 1.91"}, "loewdin_charges_e": {"Zn75": 1.16, "C76": -1.02, "mean of all atoms": 0.04}, "homo_lumo_gap_eV": {"r²SCAN+rVV10": 5.88, "HSE06-D3(BJ)": 6.15}}, {"state": "the path's start", "is": "a minimum", "energy_eV": -0.47, "lengths_Å": {"Zn75–Ga4": 7.61, "C76–As6": 3.38, "Zn75–C76": 1.93}, "bonded_neighbours_Å": {"Ga4": "As10 2.39, As11 2.39, As6 2.46", "As6": "Ga4 2.46, As14 2.51, As12 2.51", "Zn75": "C80 1.93, C76 1.93", "C76": "H79 1.09, H78 1.09, H77 1.09, Zn75 1.93"}, "loewdin_charges_e": {"Ga4": 0.24, "As6": 0.06, "Zn75": 1.19, "C76": -0.98, "mean of all atoms": 0.03}, "gap_eV": {"r²SCAN+rVV10": 1.16, "HSE06-D3(BJ)": 1.61}, "dipole_e_Å": -0.28}, {"state": "saddle 1", "is": "a saddle", "energy_eV": 0.1, "lengths_Å": {"Zn75–Ga4": 7.21, "C76–As6": 2.42, "Zn75–C76": 2.2}, "angles_deg": {"C76–Zn75–Ga4": 13, "Zn75–C76–As6": 162}, "imaginary_wavenumber_per_cm": 392, "bonded_neighbours_Å": {"Ga4": "As10 2.47, As11 2.47, As6 2.67", "As6": "C76 2.42, As14 2.52, As12 2.52, Ga4 2.67", "Zn75": "C80 1.95, C76 2.20, As13 2.57, As8 2.57", "C76": "H79 1.08, H78 1.08, H77 1.08, Zn75 2.20, As6 2.42"}, "loewdin_charges_e": {"Ga4": 0.11, "As6": 0.22, "Zn75": 1.26, "C76": -0.82, "mean of all atoms": 0.03}, "gap_eV": {"r²SCAN+rVV10": 0.96, "HSE06-D3(BJ)": 1.34}, "dipole_e_Å": -0.18, "other_bonds_since_the_reactants": "As8–Zn75 and As13–Zn75 formed"}, {"state": "intermediate 1", "is": "a minimum", "energy_eV": -1.18, "lengths_Å": {"Zn75–Ga4": 7.76, "C76–As6": 1.97, "Zn75–C76": 4.05}, "other_bonds_since_the_reactants": "As8–Zn75 and As13–Zn75 formed"}, {"state": "intermediate 2", "is": "a minimum", "energy_eV": -1.19, "lengths_Å": {"Zn75–Ga4": 7.76, "C76–As6": 1.97, "Zn75–C76": 4.04}, "bonded_neighbours_Å": {"Ga4": "As10 2.72, As11 2.72, As6 2.94", "As6": "C76 1.97, As12 2.48, As14 2.48, Ga4 2.94", "Zn75": "C80 1.94, As13 2.46, As8 2.46", "C76": "H79 1.09, H77 1.09, H78 1.09, As6 1.97"}, "loewdin_charges_e": {"Ga4": -0.02, "As6": 0.37, "Zn75": 1.21, "C76": -0.61, "mean of all atoms": 0.03}, "gap_eV": {"r²SCAN+rVV10": 1.13, "HSE06-D3(BJ)": 1.58}, "dipole_e_Å": -0.1, "other_bonds_since_the_reactants": "As8–Zn75 and As13–Zn75 formed"}, {"state": "saddle 2", "is": "a saddle", "energy_eV": -0.85, "lengths_Å": {"Zn75–Ga4": 5.23, "C76–As6": 1.97, "Zn75–C76": 3.57}, "angles_deg": {"C76–Zn75–Ga4": 166, "Zn75–C76–As6": 141}, "imaginary_wavenumber_per_cm": 47, "bonded_neighbours_Å": {"Ga4": "As11 2.95, As10 2.96", "As6": "C76 1.97, As12 2.49, As14 2.49", "Zn75": "C80 1.95, As8 2.46, As13 2.46", "C76": "H79 1.09, H78 1.09, H77 1.09, As6 1.97"}, "loewdin_charges_e": {"Ga4": 0.2, "As6": 0.29, "Zn75": 1.21, "C76": -0.61, "mean of all atoms": 0.03}, "gap_eV": {"r²SCAN+rVV10": 1.11, "HSE06-D3(BJ)": 1.54}, "dipole_e_Å": 0.01, "other_bonds_since_the_reactants": "As8–Zn75 and As13–Zn75 formed, and Ga4–As6, Ga4–As10 and Ga4–As11 parted"}, {"state": "intermediate 3", "is": "a minimum", "energy_eV": -1.07, "lengths_Å": {"Zn75–Ga4": 3.97, "C76–As6": 1.97, "Zn75–C76": 3.54}, "other_bonds_since_the_reactants": "Ga4–As7, Ga4–As9, As8–Zn75 and As13–Zn75 formed, and Ga4–As6, Ga4–As10 and Ga4–As11 parted"}, {"state": "saddle 3", "is": "a saddle", "energy_eV": -0.9, "lengths_Å": {"Zn75–Ga4": 3.11, "C76–As6": 1.97, "Zn75–C76": 3.17}, "angles_deg": {"C76–Zn75–Ga4": 166, "Zn75–C76–As6": 144}, "imaginary_wavenumber_per_cm": 52, "bonded_neighbours_Å": {"Ga4": "As9 2.75, As7 2.75", "As6": "C76 1.97, As12 2.51, As14 2.51", "Zn75": "C80 1.96, As8 2.48, As13 2.48", "C76": "H77 1.09, H78 1.09, H79 1.09, As6 1.97"}, "loewdin_charges_e": {"Ga4": 0.04, "As6": 0.3, "Zn75": 1.23, "C76": -0.61, "mean of all atoms": 0.03}, "gap_eV": {"r²SCAN+rVV10": 1.02, "HSE06-D3(BJ)": 1.46}, "dipole_e_Å": -0.06, "other_bonds_since_the_reactants": "Ga4–As7, Ga4–As9, As8–Zn75 and As13–Zn75 formed, and Ga4–As6, Ga4–As10 and Ga4–As11 parted"}, {"state": "the path's end", "is": "a minimum", "energy_eV": -1.1, "lengths_Å": {"Zn75–Ga4": 2.49, "C76–As6": 1.96, "Zn75–C76": 3.5}, "bonded_neighbours_Å": {"Ga4": "Zn75 2.49, As9 2.58, As7 2.58", "As6": "C76 1.96, As14 2.51, As12 2.51", "Zn75": "C80 1.96, Ga4 2.49, As13 2.58, As8 2.58", "C76": "H79 1.09, H77 1.09, H78 1.09, As6 1.96"}, "loewdin_charges_e": {"Ga4": -0.15, "As6": 0.3, "Zn75": 1.26, "C76": -0.61, "mean of all atoms": 0.03}, "gap_eV": {"r²SCAN+rVV10": 0.94, "HSE06-D3(BJ)": 1.37}, "dipole_e_Å": -0.16, "other_bonds_since_the_reactants": "Ga4–As7, Ga4–As9, As8–Zn75 and As13–Zn75 formed, and Ga4–As6, Ga4–As10 and Ga4–As11 parted"}]}, "structures": {"about": "Positions in Å of the reacting groups and the atoms that hold them, with the vacuum along +z. The slab is periodic in its plane, so two bonded atoms may be printed a cell apart. The minima and saddles are r²SCAN+rVV10's.", "the path's start": "Ga4 6.46 6.46 16.12; As6 -3.16 -3.16 16.80; As7 4.24 1.47 15.67; As8 -1.11 1.42 15.70; As9 1.47 4.25 15.67; As10 -4.16 -7.02 15.44; As11 -7.02 -4.16 15.45; As12 -1.45 -4.20 15.29; As13 1.42 -1.12 15.70; As14 -4.20 -1.45 15.29; Zn75 0.37 0.29 18.27; C76 -1.04 -1.03 18.35; H77 -0.72 -1.95 18.85; H78 -1.94 -0.67 18.85; H79 -1.31 -1.29 17.33; C80 1.74 1.60 18.61; H81 2.06 2.12 17.71; H82 1.39 2.35 19.33; H83 2.63 1.12 19.05", "saddle 1": "Ga4 6.52 6.52 16.39; As6 -2.93 -2.93 16.97; As7 4.23 1.46 15.67; As8 -1.17 1.50 15.56; As9 1.46 4.23 15.67; As10 -4.23 -7.01 15.47; As11 -7.00 -4.23 15.47; As12 -1.46 -4.17 15.35; As13 1.50 -1.18 15.56; As14 -4.17 -1.46 15.35; Zn75 0.29 0.28 17.30; C76 -1.26 -1.26 17.51; H77 -0.67 -1.98 18.05; H78 -1.99 -0.66 18.04; H79 -1.20 -1.21 16.44; C80 1.30 1.27 18.65; H81 1.86 2.08 18.18; H82 0.63 1.70 19.40; H83 2.00 0.61 19.16", "saddle 2": "Ga4 4.37 4.38 16.96; As6 -3.04 -3.05 16.85; As7 4.28 1.47 15.60; As8 -1.22 1.48 15.55; As9 1.47 4.28 15.59; As10 -4.30 -6.87 15.59; As11 -6.87 -4.30 15.59; As12 -1.46 -4.19 15.30; As13 1.48 -1.22 15.55; As14 -4.19 -1.46 15.31; Zn75 0.68 0.68 16.90; C76 -1.78 -1.79 17.70; H77 -1.09 -2.37 18.31; H78 -2.36 -1.11 18.34; H79 -1.24 -1.21 16.96; C80 1.39 1.37 18.57; H81 1.30 2.46 18.60; H82 0.84 0.95 19.42; H83 2.44 1.10 18.67", "saddle 3": "Ga4 2.56 2.56 17.29; As6 -3.09 -3.09 16.82; As7 4.30 1.44 15.48; As8 -1.20 1.48 15.55; As9 1.44 4.30 15.48; As10 -4.31 -6.80 15.65; As11 -6.80 -4.31 15.65; As12 -1.45 -4.21 15.29; As13 1.48 -1.21 15.55; As14 -4.21 -1.45 15.29; Zn75 0.36 0.36 17.12; C76 -1.84 -1.84 17.69; H77 -1.15 -2.42 18.30; H78 -2.41 -1.15 18.31; H79 -1.29 -1.29 16.93; C80 0.49 0.47 19.07; H81 0.24 1.47 19.43; H82 -0.20 -0.25 19.50; H83 1.50 0.23 19.41", "the path's end": "Ga4 2.22 2.22 16.67; As6 -3.14 -3.14 16.80; As7 4.34 1.43 15.43; As8 -1.18 1.45 15.62; As9 1.43 4.34 15.43; As10 -4.30 -6.79 15.65; As11 -6.79 -4.30 15.65; As12 -1.45 -4.21 15.29; As13 1.45 -1.18 15.62; As14 -4.21 -1.45 15.29; Zn75 0.52 0.52 17.32; C76 -1.93 -1.93 17.77; H77 -1.28 -2.54 18.40; H78 -2.54 -1.28 18.40; H79 -1.33 -1.33 17.10; C80 0.24 0.24 19.24; H81 -0.07 1.18 19.70; H82 -0.50 -0.52 19.49; H83 1.19 -0.05 19.70"}, "notes_on_the_results": {"doubts": ["Another proposed path, which might be lower, came to nothing in DFT. A fragment took another site first.", "One of the potential's lowest adsorbed complexes reacted as DFT relaxed it, by this step or another, so there may be a way with no barrier, or a deeper well before the saddle."]}, "run_times": ["relaxations with the learned potential PET-MAD and D3(BJ) (74 atoms): 33 s on 8 vCPUs (Intel Xeon).", "search for the step's paths with the learned potential PET-MAD and D3(BJ) (83 atoms): 3,003 s on 16 vCPUs (AMD EPYC).", "r²SCAN+rVV10 relaxation in our DFT code, with the learned potential PET-MAD choosing the steps, 5 runs (74 to 83 atoms): 62 to 834 s each on 16 vCPUs (AMD EPYC, AMD EPYC 9755).", "r²SCAN+rVV10 single point in our DFT code, with a search for lower electronic states, 13 runs (74 to 83 atoms): 148 to 305 s each on 16 vCPUs (AMD EPYC, AMD EPYC 9755, Intel Xeon).", "r²SCAN+rVV10 relaxation of a molecule in our DFT code, with the learned potential PET-MAD choosing the steps (9 atoms): 16 s on 8 vCPUs (AMD EPYC).", "r²SCAN+rVV10 single point of a molecule in our DFT code, with a search for lower electronic states (9 atoms): 17 s on 8 vCPUs (AMD EPYC).", "r²SCAN+rVV10 search for saddles and their ends in our DFT code, with the learned potential PET-MAD choosing the steps (83 atoms): 5,881 s on 16 vCPUs (AMD EPYC).", "rev-vdW-DF2 single point in our DFT code, with a search for lower electronic states, 2 runs (74 to 83 atoms): 117 to 320 s each on 16 vCPUs (AMD EPYC, AMD EPYC 9755).", "RPBE single point in our DFT code, with a search for lower electronic states, 2 runs (74 to 83 atoms): 122 to 291 s each on 16 vCPUs (AMD EPYC, AMD EPYC 9755).", "HSE06-D3(BJ) single point in our DFT code, with a search for lower electronic states, 2 runs (74 to 83 atoms): 1,035 to 1,952 s each on 16 vCPUs (AMD EPYC 9755, Intel Xeon).", "rev-vdW-DF2 single point of a molecule in our DFT code, with a search for lower electronic states (9 atoms): 94 s on 8 vCPUs (Intel Xeon).", "RPBE single point of a molecule in our DFT code, with a search for lower electronic states (9 atoms): 56 s on 8 vCPUs (Intel Xeon).", "HSE06-D3(BJ) single point of a molecule in our DFT code, with a search for lower electronic states (9 atoms): 121 s on 8 vCPUs (Intel Xeon).", "rev-vdW-DF2 single points on 6 structures in our DFT code, with a search for lower electronic states (83 atoms): 1,388 s on 16 vCPUs (Intel Xeon).", "RPBE single points on 6 structures in our DFT code, with a search for lower electronic states (83 atoms): 728 s on 16 vCPUs (AMD EPYC).", "HSE06-D3(BJ) single points on 6 structures in our DFT code, with a search for lower electronic states (83 atoms): 4,574 s on 16 vCPUs (AMD EPYC).", "r²SCAN+rVV10 force constants by finite differences in our DFT code, 7 runs (74 to 83 atoms): 551 to 3,487 s each on 16 vCPUs (AMD EPYC, Intel Xeon).", "r²SCAN+rVV10 force constants by finite differences in our DFT code (9 atoms): 778 s on 8 vCPUs (Intel Xeon)."]}